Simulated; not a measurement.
{"formula": "Zr2Mn3Ge", "space_group": "C2/m", "property": "electric field gradients and quadrupole couplings", "method": {"name": "r²SCAN", "program": "dft", "known_error": "In our tests on 74 crystals, none a known magnet or with a U, 83 quadrupole couplings lay typically 10% from the measured ones, but small ones can be far off, and in four salts with nearly degenerate d orbitals Fe's Mössbauer splittings were mostly 1.6 to 3 times too large."}, "notes": ["The gradients are for atoms at rest. Vzz is the tensor's principal value of largest size. A coupling is the size of eQVzz/h, for the isotope's tabulated quadrupole moment Q (Stone, IAEA, INDC(NDS)-0833, 2021). A site's number counts its element's sites in the structure's order.", "The gradients are those of the magnetic state, whose order, uneven filling of the orbitals or slight distortion can give a site a gradient or an asymmetry that the structure's symmetry forbids. Where it makes a site's atoms differ, the largest is given. An NQR line leaves out the hyperfine field of that order, which would split it.", "The remaining notes are on the crystal's structure and ground state.", "r²SCAN can give a metal moments that are too large, or that the real one lacks, and can choose the wrong order.", "r²SCAN's large moments on Mn made several metals' volumes over 5% too large in our tests."], "caution": "Some of these results are doubtful; see the notes after them.", "values": {"sites": {"Zr": {"Vzz_1e21_V_per_m2": -3.78, "asymmetry": 0.08, "isotope": "91Zr", "quadrupole_coupling_size_MHz": 16.1, "highest_NQR_line_MHz": 4.83}, "Mn1": {"Vzz_1e21_V_per_m2": 2.66, "asymmetry": 0.61, "Vzz_axis": "at 76° to its shortest bond (to Mn)", "isotope": "55Mn", "quadrupole_coupling_size_MHz": 21.2, "highest_NQR_line_MHz": 5.97}, "Mn2": {"Vzz_1e21_V_per_m2": -2.64, "asymmetry": 0.95, "Vzz_axis": "at 58° to its shortest bond (to Mn)", "isotope": "55Mn", "quadrupole_coupling_size_MHz": 21.1, "highest_NQR_line_MHz": 5.62}, "Ge": {"Vzz_1e21_V_per_m2": 2.3, "asymmetry": 0.18, "isotope": "73Ge", "quadrupole_coupling_size_MHz": 10.9, "highest_NQR_line_MHz": 1.81}}}, "structure": {"cell": {"a": 8.76, "b": 5.243, "c": 5.2, "beta": 124.03}, "sites": [["Zr", "4i", 0.379, 0, 0.6295], ["Mn", "2a", 0, 0, 0], ["Mn", "4e", 0.25, 0.25, 0], ["Ge", "2c", 0, 0, 0.5]], "relaxed_in": "r²SCAN", "starting_structure": "a calculated one from the Alexandria database"}, "ground_state": {"method": "r²SCAN", "program": "dft", "energy_above_hull_meV_per_atom": 98, "magnetic_order": "ferrimagnetic", "kind_of_order_is_decided_in_this_method": false}, "notes_on_the_results": {"notes": ["By Löwdin's projections, Mn1's d orbitals hold 5.61 electrons, and dxy + dx²−y² − (dxz + dyz)/2 − dz² is +0.03, with z along the axis of Vzz; Mn2's d orbitals hold 5.67 electrons, and dxy + dx²−y² − (dxz + dyz)/2 − dz² is −0.09, with z along the axis of Vzz. These counts move charge from anions to cations, so they compare only between sites with like neighbours, and to about 0.03 electron. A positive imbalance makes Vzz more positive, but uneven p orbitals, which aren't counted, often outweigh it.", "At Zr and Ge, a coarser mesh of k-points may change the gradient by up to a quarter, or by 0.04 × 10²¹ V/m² where it is small.", "Where the asymmetry is near 1, Vzz's sign and axis say little.", "The remaining notes are on the crystal's structure and ground state.", "Another structure of this formula, one built by analogy with a form of Zr₂Fe₃Ge, in space group P6_3/mmc, lies 36 meV per atom below the crystal.", "The magnetic order is undecided, since most of the net moment is that of Mn spins, alone or in chains or layers, on which the other spins' couplings largely cancel, and no order was obtained that differs only in that these alternate.", "A non-collinear magnetic order, of which none was calculated, is likely to be lower.", "Against the structure on which the magnetic orders were first compared, the lowest one's relaxation strains the crystal by up to 4.2% and shifts atoms by up to 0.05 Å.", "The starting and relaxed structures are both distorted forms of one more symmetric crystal, but about different axes of it. The given structure, and any values by direction, are those of one domain of that distortion. A mixture of domains, or warmth, could average the distortion out."]}, "run_times": {"this_property": ["r²SCAN single point with electric field gradients, 2 runs (6 atoms, spin-polarised): 2.1 min (1,872 k-points) and 3.2 min (16×16×16 k-mesh) on 16 vCPUs (Intel Xeon).", "r²SCAN single point (6 atoms, 1,024 k-points, spin-polarised): 61 s on 16 vCPUs (Intel Xeon).", "Together these used 1.7 vCPU-hours."]}}